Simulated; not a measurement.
{"formula": "Zr3Ir2CuZnGa2", "space_group": "Amm2", "property": "Bader charges", "method": {"name": "r²SCAN, with Bader's analysis of the density", "program": "our DFT code", "known_error": "In our tests on over 100 crystals, our DFT code's and VASP's mean charges of an element differed by 0.01 e in the median, and by about 0.3 e at most, in perchlorates, where our DFT code's match a calculation with all the electrons."}, "notes": ["A Bader charge is not an oxidation state: in a salt it's usually smaller, and in an alloy it also counts how the atoms share the space.", "Our own script averages the atoms' charges, and gives any maximum of the density on a bond between two like atoms of a non-metal or metalloid to those atoms.", "Electrons between the atoms, as in an electride, count as an atom's unless the density has a maximum there.", "The values leave out spin–orbit coupling."], "values": {"mean_charges_e": {"Zr": 1.68, "Ir": -1.91, "Cu": -0.76, "Zn": -0.16, "Ga": -0.15}, "mean_basin_volumes_Å3": {"Zr": 13.4, "Ir": 23.6, "Cu": 15.7, "Zn": 15.2, "Ga": 16.4}}, "structure": {"cell": {"a": 3.317, "b": 12.576, "c": 7.245}, "sites": [["Zr", "2a", 0, 0, 0], ["Zr", "4d", 0, 0.1971, 0.3958], ["Ir", "4e", 0.5, 0.1678, 0.0957], ["Cu", "2a", 0, 0, 0.5991], ["Zn", "2b", 0.5, 0, 0.3349], ["Ga", "4e", 0.5, 0.1309, 0.7274]], "relaxed_in": "r²SCAN", "starting_structure": "a calculated one from the Open Quantum Materials Database"}, "ground_state": {"method": "r²SCAN", "program": "our DFT code", "energy_above_hull_meV_per_atom": 5, "magnetic_order": "none"}, "run_times": {"this_property": ["Our DFT code, r²SCAN single point with Bader charges (9 atoms, 600 k-points): 58 s on 4 vCPUs (AMD EPYC)."]}}